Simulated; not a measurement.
{"formula": "GeSiS3", "space_group": "P2_1/c", "property": "point defect", "of": {"defect": "Si vacancy"}, "method": {"name": "HSE06 supercell at one k-point, with the atoms held where r²SCAN+rVV10 left them after a search in PBEsol, and corrected for its size", "program": "VASP 6.6.1, with our DFT code for the band gap and the permittivities, and pydefect 0.10.1 for the correction", "known_error": "This sort of defect wasn't checked systematically, but donors' levels deeper than 0.1 eV were 0.3 eV from measured ones on average, and anion vacancies' 0.5 eV."}, "notes": ["Charges from +2 to −4 were calculated, in a supercell of 60 atoms whose images lie 10.5 Å apart. There, at one mean-value k-point, away from Γ, VASP relaxed 49 defect structures with PBEsol, and then, with r²SCAN+rVV10, the best at each charge that the defect held. A relaxation stops, often at its first step in the second functional, once it is predicted to gain under 4 meV more in the first or 8 meV in the second, and that gain is counted. One that runs out of steps may have up to 50 meV left. The size correction (after Kumagai and Oba) uses a static permittivity of 5.9 to 14.5 by axis.", "Only the nearest neighbours are listed, so longer bonds may be left out.", "The remaining notes are on the crystal's structure and ground state.", "The gap in r²SCAN+rVV10 is typically 20 to 30% too narrow, by our tests."], "caution": "Some of these results are doubtful; see the notes after them.", "structure": {"cell": {"a": 7.05, "b": 10.491, "c": 6.562, "beta": 107.14}, "sites": [["Ge", "4e", 0.1244, 0.0429, 0.2774], ["Si", "4e", 0.3083, 0.7245, 0.4861], ["S", "4e", 0.0492, 0.664, 0.9], ["S", "4e", 0.2169, 0.5296, 0.4398], ["S", "4e", 0.5084, 0.7355, 0.8039]], "relaxed_in": "r²SCAN+rVV10", "starting_structure": "a calculated one from the Alexandria database"}, "values": {"host_band_gap_eV": 2.9, "stable_charges": null, "transition_levels": [{"charges": "+2/0", "above_valence_band_eV": null, "below_conduction_band_eV": null}, {"charges": "0/-2", "above_valence_band_eV": 1.19, "below_conduction_band_eV": 1.71}, {"charges": "-2/-4", "above_valence_band_eV": 2.17, "below_conduction_band_eV": 0.72}]}, "ground_state": {"method": "r²SCAN+rVV10", "program": "our DFT code", "energy_above_hull_meV_per_atom": 26, "magnetic_order": "none"}, "notes_on_the_results": {"notes": ["VASP then ran HSE06 on eight of the defect's structures and on the perfect cell, with the atoms held. Those are the states that were stable in r²SCAN or might become so, and the hybrid hasn't tested any other charge. The valence-band top is the perfect cell's highest level, moved by r²SCAN's step from its k-point to the true top, and the gap of 2.9 eV is HSE06's by our DFT code.", "The study in r²SCAN has these doubts. At a charge of +2, but for the move of the valence-band top to HSE06's, holes are bound hardly more deeply than in the perfect crystal, if at all, and may lie on the host. So that charge isn't counted. With the Fermi level at the conduction-band bottom, Ge on Si's site and a distant vacancy of Ge together cost 0.9 eV less, so there this vacancy may turn into such a pair. Whether a charge more positive than 0 is stable isn't known, since that turns on an energy that this method can't give. The hybrid ran only on its structures, so a level beside a charge of +2 isn't settled here either.", "As the Fermi level rises through the gap, the defect's charge seems to go from +2 to 0, then −2, then −4. (+2/0) isn't settled, and came out 0.49 eV above the valence-band top and 2.41 eV below the conduction-band bottom. It takes more than one electron at once (negative U), and there the charge +1 lies 0.29 eV higher. (0/−2) lies 1.19 eV above the valence-band top and 1.71 eV below the conduction-band bottom. It takes more than one electron at once (negative U), and there the charge −1 lies 0.12 eV higher. (−2/−4) lies 2.17 eV above the valence-band top and 0.72 eV below the conduction-band bottom. It takes more than one electron at once (negative U), and there the charge −3 lies 0.37 eV higher.", "Counting from the valence-band top, the study from r²SCAN+rVV10's energies, in the same gap, has (+2/0) at 0.42 eV; (0/−1) at 1.00 eV; (−1/−2) at 1.04 eV; (−2/−4) at 2.03 eV. Not all of that study's levels are settled.", "At a charge of −4, one Ge atom nearby moves 2.8 Å towards the site, and then has 3 S at 2.33 to 2.44 Å. At a charge of −2, one Ge atom nearby moves 2.7 Å towards the site, and then has 3 S at 2.37 to 2.46 Å, and two S have formed a bond of 2.05 Å. At a charge of 0, one Ge atom nearby moves 2.7 Å towards the site, and then has 3 S at 2.38 to 2.45 Å, and 4 atoms have between them formed 2 S–S bonds of 2.07 Å. At a charge of +2, one S atom nearby moves 1.9 Å, into the empty site, and then has 2 S at 2.07 Å, while one other S atom moves 1.4 Å away from the site.", "At a charge of +1 at least one starting structure didn't settle, or rearranged the whole cell, and is left out. At a charge of −2 or above, the vacancy's holes can bond the anions around it in many ways. So further starting structures brought those anions together, or moved one towards the empty site. The most promising new structures, if any, were also relaxed in r²SCAN+rVV10, and count where it finds them clearly lower. A still lower one isn't ruled out.", "HSE06 often makes so wide a gap too narrow, by a few tenths of an eV or, in the widest, by over 2 eV, so levels may lie further from one edge or both than is given, and one just inside the true gap may be missed."]}, "run_times": {"this_property": ["Our DFT code, r²SCAN single point, 2 runs (20 atoms): 10 s (24 k-points) and 17 s (90 k-points) on 4 vCPUs (Intel Xeon 6975P-C).", "Our DFT code, r²SCAN single point with band energies, 3 runs (20 atoms, 24 k-points): from 11 s (bands at 17 k-points) to 36 s (bands at 78 k-points) on 4 vCPUs, summing to 65 s.", "Our DFT code, r²SCAN single point with band energies (20 atoms, 48 k-points, bands at 4 k-points): 3 s on one H100 GPU.", "Our DFT code, HSE06 single point with band energies (20 atoms, 24 k-points, bands at 2 k-points): 3.9 min on 16 vCPUs (AMD EPYC).", "Our DFT code, r²SCAN DFPT Γ-point phonons, permittivity and Born charges with their ground state (20 atoms, 32 k-points, further k-points of its own for the field's response): 2.5 min on 4 vCPUs (AMD EPYC 9R45).", "pydefect, finite-size charge corrections, 58 runs: 2 to 8 s each on 4 vCPUs, summing to 2.7 min.", "Its runs, timed or not, include those on the perfect crystal, and the semilocal search for the defect's structures."]}}